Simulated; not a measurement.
{"material": "TaPt₂ on Ge(001)", "family": "metallic compounds on silicon and germanium", "design": {"semiconductor": "Ge", "face": "(001)", "contact": "TaPt2"}, "name": "TaPt₂ on Ge(001)", "semiconductor": "Ge", "semiconductor_face": "(001)", "contact": "TaPt2", "contact_structure": "relaxed from COD 1523693", "contact_space_group": "Cmcm", "spin": "none, so any magnetic order is left out", "terminating_element": null, "segregated_element": null, "method": "Periodic cells of alternating semiconductor and contact, each with two interfaces and its own orientation of the contact, which takes the strain. The learned potential PET-MAD chose each cell's endings and arrangement. Our DFT code then relaxed all but the semiconductor's middle in r²SCAN (PAW, 480 eV). A barrier joins r²SCAN's Fermi level to the bulk's HSE06 band edges through the electrostatic potential in that middle, with spin–orbit coupling in the valence edge. It and the interface energy are means of the cell's two interfaces. The interface energy is against the bulk semiconductor and the strained contact, whose strain energy is the learned potential's, at the chemical potentials given, which are in the middle of any range that is left free, and against the pure element for any added atoms. That with no reservoir has each cell at the potentials that favour it least, of those that the two crystals allow. A relaxation has settled once its forces are under 0.12 eV/Å and the next step promises under 0.03 eV, or once they are under 0.35 eV/Å and two steps have gained under 0.03 eV.", "check_against_measurements": {"summary": "This method failed its comparison with measurements on such contacts. Against published barriers of 12 compound contacts on Si and Ge, half of them sputtered nitrides and most with one reading, it was 0.30 eV off (root mean square). The difference between two contacts was 0.36 eV off, which is worse than the 0.26 eV of predicting none, and had the right sign in only 7 of 18 pairs that differ by 0.2 eV or more. Three of the nitrides, including the worst miss, had an amorphous layer at the interface, which the calculation lacks, but it fails without them too. SiGe and interface energies are unchecked. So these values are this method's, and aren't known to be a real contact's.", "properties": {}}, "known_limit": "In the comparison with measurements, six of the seven contacts on Ge whose electron barriers were calculated under 0.35 eV measure 0.49 to 0.60 eV. So a low calculated electron barrier on Ge, or a high one for holes, is probably not a real contact's.", "notes": ["every interface is clean and at 0 K; the search lets the outer 3 to 4 Å of each crystal mix, which for a reactive metal can take up most or all of the contact, as that may be only 11 Å thick", "the search is short and can miss the lowest arrangement, and the barriers have no image lowering or band bending", "the k-mesh is shifted to leave out the zone's centre, so states at a band's very edge aren't sampled; a negative barrier means that the Fermi level lies in the band, and its size is rough", "VASP supplied the band edges' small steps from the k-mesh to the true extrema, and the spin–orbit shift"], "caution": "Some of these results are doubtful; see the notes after them.", "electron_barrier_eV": 0.48, "hole_barrier_eV": 0.18, "hse06_band_gap_eV": 0.65, "interface_energy_J_per_m2": 1.07, "interface_energy_with_no_reservoir_J_per_m2": 1.2, "values_are": "means over the cells", "cells_without_a_result": 0, "barrier_standard_error_eV": 0.08, "barrier_standard_error_is": "from the 0.14 eV by which such a contact's cells usually scatter", "chemical_potentials_against_the_elements_eV": {"Ge": 0.0, "Ta": -1.23, "Pt": -0.61}, "cells": [{"contact_face": "(001)", "contact_strains_percent": [-0.7, -4.0], "area_angstrom2": 96.6, "formula": "Ge94Pt63Ta30", "electron_barrier_eV": 0.34, "hole_barrier_eV": 0.32, "interface_energy_J_per_m2": 1.09, "depth_of_the_deepest_atom_whose_bonding_differs_from_the_bulks_angstrom": 4.2, "k_mesh": [4, 2, 1], "largest_force_eV_per_angstrom": 0.11, "relaxation_settled": true, "thickest_mixed_layer_angstrom": 0.5, "contact_atoms": 93, "contact_atoms_over_3.6_angstrom_from_the_semiconductors": 60, "structure_from_the_learned_potential": {"lattice_angstrom": [[-8.027, 0.0, 0.0], [-4.013, -12.04, 0.0], [2.288, -2.441, 37.409]], "species": ["Pt", "Ta", "Ta", "Ta", "Pt", "Ta", "Pt", "Pt", "Ta", "Pt", "Pt", "Pt", "Pt", "Pt", "Pt", "Ta", "Pt", "Pt", "Ta", "Pt", "Pt", "Ta", "Pt", "Ta", "Ta", "Pt", "Pt", "Pt", "Pt", "Pt", "Ge", "Ge", "Ge", "Ge", "Pt", "Pt", "Ge", "Ge", "Ge", "Ge", "Ge", "Ge", "Ge", "Ge", "Ge", "Ge", "Ge", "Ge", "Ge", "Ge", "Ge", "Ge", "Ge", "Ge", "Ge", "Ge", "Ge", "Ge", "Ge", "Ge", "Ge", "Ge", "Ge", "Ge", "Ge", "Ge", "Ge", "Ge", "Ge", "Ge", "Ge", "Ge", "Ge", "Ge", "Ge", "Ge", "Ge", "Ge", "Ge", "Ge", "Ge", "Ge", "Ge", "Ge", "Ge", "Ge", "Ge", "Ge", "Ge", "Ge", "Ge", "Ge", "Ge", "Ge", "Ge", "Ge", "Ge", "Ge", "Ge", "Ge", "Ge", "Ge", "Ge", "Ge", "Ge", "Ge", "Ge", "Ge", "Ge", "Ge", "Ge", "Ge", "Ge", "Ge", "Ge", "Ge", "Ge", "Ge", "Ge", "Ge", "Pt", "Ge", "Ge", "Ge", "Ge", "Ge", "Ge", "Pt", "Pt", "Ta", "Pt", "Pt", "Pt", "Pt", "Ta", "Pt", "Pt", "Pt", "Ta", "Ta", "Ta", "Pt", "Pt", "Pt", "Pt", "Pt", "Pt", "Pt", "Pt", "Ta", "Pt", "Pt", "Ta", "Ta", "Ta", "Ta", "Pt", "Ta", "Ta", "Ta", "Ta", "Ta", "Pt", "Pt", "Pt", "Pt", "Pt", "Pt", "Pt", "Pt", "Pt", "Pt", "Ta", "Ta", "Ta", "Ta", "Ta", "Pt", "Pt", "Pt", "Pt", "Pt", "Pt", "Pt", "Pt", "Pt", "Pt"], "cartesian_positions_angstrom": [[-5.616, -0.487, -15.736], [-4.339, -7.657, -15.34], [-0.294, -0.434, -15.571], [-4.33, -2.903, -15.458], [-9.733, -7.661, -15.662], [-8.333, -5.266, -15.647], [-1.677, -2.916, -15.412], [-11.008, -10.061, -15.679], [-8.329, -10.066, -15.621], [-5.668, -5.276, -15.456], [-5.697, -10.114, -15.116], [-6.985, -7.656, -15.613], [-6.995, -2.856, -15.773], [-2.976, -5.282, -15.052], [-2.963, -0.484, -15.03], [-6.271, -1.62, -13.372], [-1.01, -1.479, -13.192], [-8.845, -11.344, -13.283], [-10.257, -8.846, -13.293], [-4.836, -8.646, -12.883], [-9.021, -6.376, -13.275], [-6.258, -6.394, -13.133], [-4.917, -3.982, -13.008], [-2.277, -3.922, -12.976], [-6.215, -11.166, -12.754], [-11.57, -11.222, -13.171], [-7.585, -8.82, -13.138], [-7.677, -3.926, -12.836], [-3.516, -1.63, -12.109], [-3.644, -6.315, -12.005], [-4.112, -10.205, -11.025], [-8.39, -10.284, -11.096], [-7.901, -2.044, -11.058], [-7.958, -5.668, -11.067], [-9.373, -8.002, -10.928], [-6.049, -0.339, -10.914], [-5.267, -2.747, -10.778], [-5.56, -6.268, -10.323], [-2.245, -5.678, -10.104], [-2.137, -1.923, -10.043], [-6.261, -10.274, -9.837], [-10.357, -9.869, -9.421], [-5.84, -4.213, -8.798], [-6.034, -8.085, -8.677], [-2.049, -3.853, -8.513], [-6.035, -0.093, -8.467], [-2.064, -0.124, -8.382], [-10.022, -7.603, -8.411], [-7.922, -4.005, -7.285], [-4.035, -4.016, -7.112], [-4.08, -8.027, -7.137], [-7.974, -7.953, -7.117], [-0.011, -0.047, -7.056], [-4.062, -0.023, -7.018], [-7.992, -5.952, -5.71], [-8.007, -2.068, -5.7], [-4.034, -6.027, -5.683], [-4.033, -2.034, -5.651], [-8.028, -9.993, -5.686], [-4.012, -10.036, -5.686], [-6.02, -10.033, -4.257], [-6.02, -6.02, -4.257], [-10.033, -10.033, -4.257], [-2.007, -6.02, -4.257], [-2.007, -2.007, -4.257], [-6.02, -2.007, -4.257], [-6.02, -8.027, -2.838], [-6.02, -4.013, -2.838], [-10.033, -8.027, -2.838], [-2.007, -4.013, -2.838], [-2.007, 0.0, -2.838], [-6.02, 0.0, -2.838], [-4.013, -12.04, -1.419], [-4.013, -8.027, -1.419], [-8.027, -12.04, -1.419], [-8.027, -8.027, -1.419], [-8.027, -4.013, -1.419], [-4.013, -4.013, -1.419], [-4.013, -10.033, 0.0], [-4.013, -6.02, 0.0], [-8.027, -10.033, 0.0], [-8.027, -6.02, 0.0], [-8.027, -2.007, 0.0], [-4.013, -2.007, 0.0], [-6.02, -2.007, 1.419], [-10.033, -10.033, 1.419], [-2.007, -2.007, 1.419], [-6.02, -10.033, 1.419], [-6.02, -6.02, 1.419], [-2.007, -6.02, 1.419], [-6.02, 0.0, 2.838], [-10.033, -8.027, 2.838], [-2.007, 0.0, 2.838], [-6.02, -8.027, 2.838], [-6.02, -4.013, 2.838], [-2.007, -4.013, 2.838], [-4.013, -4.013, 4.257], [-8.027, -12.04, 4.257], [-8.027, -4.013, 4.257], [-4.013, -12.04, 4.257], [-4.013, -8.027, 4.257], [-8.027, -8.027, 4.257], [-4.004, -1.998, 5.714], [-8.025, -10.043, 5.649], [-8.055, -1.997, 5.679], [-4.074, -10.039, 5.683], [-3.986, -6.008, 5.701], [-7.999, -6.038, 5.695], [-10.038, -10.058, 7.001], [-6.058, -1.934, 7.1], [-6.089, -10.116, 7.159], [-10.003, -6.056, 7.123], [-6.008, -6.01, 7.15], [-1.988, -2.035, 7.177], [-10.071, -8.126, 8.465], [-10.071, -11.96, 8.526], [-5.855, -8.111, 8.573], [-1.895, -4.074, 8.571], [-5.996, -3.885, 8.578], [-1.954, -0.059, 8.684], [-6.794, -6.122, 9.74], [-3.91, -8.749, 9.96], [-8.242, -8.126, 10.047], [-8.076, -11.774, 9.939], [-3.941, -11.503, 10.081], [-3.941, -3.981, 9.858], [-8.025, -3.848, 10.161], [-7.654, -9.98, 11.574], [-4.778, -5.215, 11.779], [-6.167, -7.613, 11.894], [-3.541, -2.752, 11.871], [-3.512, -7.605, 12.109], [-4.873, -9.987, 12.037], [-8.879, -2.739, 12.262], [-2.123, -0.364, 12.016], [-7.493, -0.37, 12.369], [-7.494, -5.248, 12.266], [-4.802, -0.387, 12.184], [-2.14, -5.211, 12.326], [-6.197, -2.773, 12.282], [-10.18, -10.022, 12.536], [-8.875, -7.625, 12.463], [-6.828, -8.872, 14.175], [-5.504, -6.476, 14.194], [-2.734, -1.635, 14.267], [-2.772, -6.447, 14.583], [-5.46, -11.299, 14.408], [-9.508, -4.063, 14.73], [-10.802, -11.26, 14.92], [-4.13, -4.034, 14.37], [-6.777, -4.04, 14.66], [-5.485, -1.661, 14.566], [-4.16, -8.84, 14.574], [-8.116, -11.308, 14.543], [-8.146, -1.653, 14.793], [-8.116, -6.448, 14.768], [-9.486, -8.906, 14.899], [-2.07, -5.267, 17.103], [-6.094, -2.863, 17.036], [-2.082, -0.42, 16.911], [-10.103, -10.074, 17.266], [-6.085, -7.697, 16.814], [-7.417, -5.298, 17.172], [-3.43, -2.872, 16.736], [-7.464, -0.478, 17.387], [-7.455, -10.066, 16.806], [-3.42, -7.688, 17.034], [-8.722, -7.656, 17.291], [-4.718, -5.248, 16.658], [-8.762, -2.83, 17.236], [-4.755, -0.399, 16.93], [-4.721, -10.073, 16.913], [-8.058, -6.474, 19.592], [-4.052, -4.063, 19.265], [-8.078, -1.698, 19.707], [-8.049, -11.303, 19.365], [-4.059, -8.878, 19.443], [-2.711, -6.454, 19.532], [-6.694, -4.071, 19.56], [-2.682, -1.658, 19.238], [-10.718, -11.284, 19.82], [-6.713, -8.857, 19.28], [-9.43, -4.076, 19.695], [-5.43, -1.68, 19.346], [-5.385, -11.337, 19.33], [-9.409, -8.903, 19.76], [-5.412, -6.505, 19.104]]}, "structure_relaxed_in_r2scan": {"lattice_angstrom": [[-8.027, 0.0, 0.0], [-4.013, -12.04, 0.0], [2.185, -2.389, 37.41]], "species": ["Pt", "Ta", "Ta", "Ta", "Pt", "Ta", "Pt", "Pt", "Ta", "Pt", "Pt", "Pt", "Pt", "Pt", "Pt", "Ta", "Pt", "Pt", "Ta", "Pt", "Pt", "Ta", "Pt", "Ta", "Ta", "Pt", "Pt", "Pt", "Pt", "Pt", "Ge", "Ge", "Ge", "Ge", "Pt", "Pt", "Ge", "Ge", "Ge", "Ge", "Ge", "Ge", "Ge", "Ge", "Ge", "Ge", "Ge", "Ge", "Ge", "Ge", "Ge", "Ge", "Ge", "Ge", "Ge", "Ge", "Ge", "Ge", "Ge", "Ge", "Ge", "Ge", "Ge", "Ge", "Ge", "Ge", "Ge", "Ge", "Ge", "Ge", "Ge", "Ge", "Ge", "Ge", "Ge", "Ge", "Ge", "Ge", "Ge", "Ge", "Ge", "Ge", "Ge", "Ge", "Ge", "Ge", "Ge", "Ge", "Ge", "Ge", "Ge", "Ge", "Ge", "Ge", "Ge", "Ge", "Ge", "Ge", "Ge", "Ge", "Ge", "Ge", "Ge", "Ge", "Ge", "Ge", "Ge", "Ge", "Ge", "Ge", "Ge", "Ge", "Ge", "Ge", "Ge", "Ge", "Ge", "Ge", "Ge", "Ge", "Pt", "Ge", "Ge", "Ge", "Ge", "Ge", "Ge", "Pt", "Pt", "Ta", "Pt", "Pt", "Pt", "Pt", "Ta", "Pt", "Pt", "Pt", "Ta", "Ta", "Ta", "Pt", "Pt", "Pt", "Pt", "Pt", "Pt", "Pt", "Pt", "Ta", "Pt", "Pt", "Ta", "Ta", "Ta", "Ta", "Pt", "Ta", "Ta", "Ta", "Ta", "Ta", "Pt", "Pt", "Pt", "Pt", "Pt", "Pt", "Pt", "Pt", "Pt", "Pt", "Ta", "Ta", "Ta", "Ta", "Ta", "Pt", "Pt", "Pt", "Pt", "Pt", "Pt", "Pt", "Pt", "Pt", "Pt"], "cartesian_positions_angstrom": [[-5.566, -0.56, -15.641], [-4.251, -7.676, -15.481], [-0.248, -0.486, -15.631], [-4.27, -2.927, -15.488], [-9.651, -7.734, -15.517], [-8.266, -5.311, -15.601], [-1.635, -2.946, -15.562], [-10.902, -10.129, -15.694], [-8.245, -10.139, -15.641], [-5.587, -5.327, -15.359], [-5.616, -10.161, -15.279], [-6.917, -7.691, -15.704], [-6.938, -2.917, -15.678], [-2.891, -5.327, -15.275], [-2.885, -0.53, -15.12], [-6.262, -1.65, -13.324], [-0.988, -1.58, -13.247], [-8.794, -11.388, -13.271], [-10.234, -8.919, -13.249], [-4.815, -8.664, -13.043], [-9.002, -6.462, -13.168], [-6.222, -6.465, -13.133], [-4.907, -3.98, -12.997], [-2.307, -4.027, -13.102], [-6.174, -11.217, -12.877], [-11.553, -11.279, -13.212], [-7.54, -8.871, -13.275], [-7.681, -3.999, -13.052], [-3.442, -1.679, -12.126], [-3.644, -6.346, -11.996], [-4.147, -10.157, -11.1], [-8.353, -10.224, -11.154], [-7.89, -2.101, -11.081], [-7.98, -5.561, -11.091], [-9.523, -8.057, -10.854], [-6.086, -0.253, -10.928], [-5.269, -2.659, -10.776], [-5.599, -6.176, -10.35], [-2.236, -5.726, -10.079], [-2.109, -1.938, -10.061], [-6.256, -10.214, -9.851], [-10.495, -9.896, -9.402], [-5.829, -4.149, -8.798], [-6.043, -8.023, -8.701], [-2.049, -3.869, -8.505], [-6.038, -0.118, -8.49], [-2.062, -0.101, -8.43], [-10.017, -7.619, -8.346], [-7.918, -3.999, -7.278], [-4.027, -4.013, -7.09], [-4.102, -8.031, -7.134], [-7.951, -7.975, -7.092], [-0.021, -0.033, -7.076], [-4.056, -0.02, -7.046], [-7.994, -5.956, -5.709], [-8.011, -2.054, -5.705], [-4.035, -6.029, -5.678], [-4.036, -2.02, -5.651], [-8.025, -10.013, -5.68], [-4.016, -10.038, -5.686], [-6.02, -10.033, -4.257], [-6.02, -6.02, -4.257], [-10.033, -10.033, -4.257], [-2.007, -6.02, -4.257], [-2.007, -2.007, -4.257], [-6.02, -2.007, -4.257], [-6.02, -8.027, -2.838], [-6.02, -4.013, -2.838], [-10.033, -8.027, -2.838], [-2.007, -4.013, -2.838], [-2.007, 0.0, -2.838], [-6.02, 0.0, -2.838], [-4.013, -12.04, -1.419], [-4.013, -8.027, -1.419], [-8.027, -12.04, -1.419], [-8.027, -8.027, -1.419], [-8.027, -4.013, -1.419], [-4.013, -4.013, -1.419], [-4.013, -10.033, 0.0], [-4.013, -6.02, 0.0], [-8.027, -10.033, 0.0], [-8.027, -6.02, 0.0], [-8.027, -2.007, 0.0], [-4.013, -2.007, 0.0], [-6.02, -2.007, 1.419], [-10.033, -10.033, 1.419], [-2.007, -2.007, 1.419], [-6.02, -10.033, 1.419], [-6.02, -6.02, 1.419], [-2.007, -6.02, 1.419], [-6.02, 0.0, 2.838], [-10.033, -8.027, 2.838], [-2.007, 0.0, 2.838], [-6.02, -8.027, 2.838], [-6.02, -4.013, 2.838], [-2.007, -4.013, 2.838], [-4.013, -4.013, 4.257], [-8.027, -12.04, 4.257], [-8.027, -4.013, 4.257], [-4.013, -12.04, 4.257], [-4.013, -8.027, 4.257], [-8.027, -8.027, 4.257], [-3.992, -2.003, 5.703], [-8.018, -10.038, 5.635], [-8.051, -2.002, 5.678], [-4.053, -10.037, 5.667], [-3.977, -6.003, 5.713], [-7.995, -6.036, 5.697], [-10.027, -10.028, 6.98], [-6.039, -1.947, 7.074], [-6.068, -10.146, 7.118], [-9.992, -6.06, 7.134], [-5.995, -6.021, 7.151], [-1.987, -2.034, 7.171], [-10.014, -8.123, 8.482], [-10.027, -11.946, 8.464], [-5.772, -8.152, 8.512], [-1.935, -4.08, 8.573], [-6.033, -3.83, 8.642], [-1.925, -0.062, 8.676], [-6.591, -6.17, 9.72], [-3.872, -8.828, 9.949], [-8.07, -8.208, 9.945], [-8.057, -11.744, 9.923], [-3.882, -11.509, 10.041], [-3.976, -3.969, 9.937], [-8.073, -3.814, 10.17], [-7.631, -10.004, 11.624], [-4.762, -5.251, 11.852], [-6.161, -7.612, 11.958], [-3.554, -2.759, 11.964], [-3.484, -7.635, 12.102], [-4.881, -10.007, 12.08], [-8.896, -2.756, 12.338], [-2.133, -0.4, 12.062], [-7.503, -0.392, 12.318], [-7.495, -5.246, 12.148], [-4.814, -0.401, 12.135], [-2.139, -5.234, 12.322], [-6.224, -2.763, 12.153], [-10.205, -10.029, 12.422], [-8.857, -7.626, 12.33], [-6.856, -8.863, 14.233], [-5.562, -6.452, 14.304], [-2.776, -1.64, 14.352], [-2.848, -6.424, 14.569], [-5.52, -11.295, 14.446], [-9.549, -4.071, 14.736], [-10.822, -11.264, 14.774], [-4.175, -4.032, 14.458], [-6.831, -3.992, 14.494], [-5.501, -1.649, 14.483], [-4.188, -8.844, 14.555], [-8.156, -11.268, 14.526], [-8.165, -1.629, 14.759], [-8.164, -6.454, 14.669], [-9.547, -8.886, 14.734], [-2.09, -5.27, 17.109], [-6.111, -2.863, 16.973], [-2.101, -0.446, 16.945], [-10.112, -10.085, 17.144], [-6.09, -7.681, 16.888], [-7.443, -5.266, 17.002], [-3.446, -2.872, 16.848], [-7.463, -0.464, 17.235], [-7.454, -10.066, 16.833], [-3.406, -7.694, 17.038], [-8.721, -7.653, 17.103], [-4.729, -5.272, 16.803], [-8.768, -2.843, 17.18], [-4.748, -0.416, 16.894], [-4.75, -10.057, 16.886], [-8.111, -6.486, 19.474], [-4.113, -4.07, 19.312], [-8.108, -1.673, 19.589], [-8.09, -11.284, 19.36], [-4.101, -8.87, 19.404], [-2.76, -6.451, 19.57], [-6.774, -4.047, 19.447], [-2.732, -1.661, 19.333], [-10.758, -11.277, 19.68], [-6.764, -8.868, 19.418], [-9.473, -4.072, 19.638], [-5.454, -1.674, 19.304], [-5.442, -11.316, 19.304], [-9.473, -8.881, 19.53], [-5.464, -6.493, 19.246]]}}, {"contact_face": "(001)", "contact_strains_percent": [0.1, -4.8], "area_angstrom2": 96.6, "formula": "Ge103Pt61Ta30", "electron_barrier_eV": 0.51, "hole_barrier_eV": 0.14, "interface_energy_J_per_m2": 1.14, "rough_electron_barriers_at_the_semiconductors_upper_and_lower_faces_from_the_field_in_its_middle_eV": [0.43, 0.59], "depth_of_the_deepest_atom_whose_bonding_differs_from_the_bulks_angstrom": 4.2, "k_mesh": [4, 2, 1], "largest_force_eV_per_angstrom": 0.092, "relaxation_settled": true, "thickest_mixed_layer_angstrom": 0.6, "contact_atoms": 91, "contact_atoms_over_3.6_angstrom_from_the_semiconductors": 56, "structure_from_the_learned_potential": {"lattice_angstrom": [[-8.027, 0.0, 0.0], [-4.013, -12.04, 0.0], [-2.854, -4.752, 39.519]], "species": ["Ta", "Ta", "Ta", "Pt", "Pt", "Ta", "Ta", "Pt", "Pt", "Pt", "Pt", "Pt", "Pt", "Pt", "Pt", "Pt", "Pt", "Pt", "Ta", "Ta", "Ta", "Ta", "Ta", "Pt", "Pt", "Ge", "Pt", "Pt", "Pt", "Pt", "Ge", "Ge", "Ge", "Ge", "Ge", "Ge", "Ge", "Ge", "Ge", "Ge", "Ge", "Ge", "Ge", "Ge", "Ge", "Ge", "Ge", "Ge", "Ge", "Ge", "Ge", "Ge", "Ge", "Ge", "Ge", "Ge", "Ge", "Ge", "Ge", "Ge", "Ge", "Ge", "Ge", "Ge", "Ge", "Ge", "Ge", "Ge", "Ge", "Ge", "Ge", "Ge", "Ge", "Ge", "Ge", "Ge", "Ge", "Ge", "Ge", "Ge", "Ge", "Ge", "Ge", "Ge", "Ge", "Ge", "Ge", "Ge", "Ge", "Ge", "Ge", "Ge", "Ge", "Ge", "Ge", "Ge", "Ge", "Ge", "Ge", "Ge", "Ge", "Ge", "Ge", "Ge", "Ge", "Ge", "Ge", "Ge", "Ge", "Ge", "Ge", "Ge", "Ge", "Ge", "Ge", "Ge", "Ge", "Ge", "Ge", "Ge", "Ge", "Ge", "Ge", "Ge", "Ge", "Ge", "Pt", "Pt", "Ge", "Ge", "Ge", "Ge", "Ge", "Ge", "Pt", "Pt", "Pt", "Pt", "Pt", "Pt", "Pt", "Pt", "Ta", "Pt", "Ta", "Pt", "Ta", "Ta", "Ta", "Pt", "Pt", "Ta", "Pt", "Pt", "Ta", "Pt", "Pt", "Ta", "Pt", "Pt", "Pt", "Pt", "Ta", "Ta", "Ta", "Ta", "Ta", "Ta", "Ta", "Pt", "Pt", "Pt", "Pt", "Pt", "Pt", "Pt", "Pt", "Pt", "Pt", "Ta", "Ta", "Ta", "Ta", "Ta", "Pt", "Pt", "Pt", "Pt", "Pt", "Pt", "Pt", "Pt", "Pt", "Pt"], "cartesian_positions_angstrom": [[-3.387, -5.986, -17.749], [-3.389, -1.161, -17.702], [-11.449, -10.808, -17.523], [-6.119, -10.817, -17.453], [-6.089, -1.169, -17.707], [-7.426, -8.405, -17.579], [-7.419, -3.573, -17.463], [-10.101, -8.416, -17.563], [-2.064, -3.56, -17.424], [-6.091, -5.971, -17.683], [-8.762, -5.99, -17.559], [-4.727, -3.575, -17.249], [-4.749, -8.368, -17.336], [-8.778, -10.812, -17.194], [-0.723, -1.169, -17.629], [-4.605, -10.764, -15.134], [-4.605, -1.178, -15.33], [-4.393, -5.971, -15.343], [-7.204, -5.978, -15.302], [-7.285, -10.7, -15.061], [-3.268, -8.524, -15.141], [-3.272, -3.385, -15.039], [-7.366, -1.236, -15.297], [-8.717, -8.354, -15.013], [-8.724, -3.598, -14.926], [-9.91, -5.956, -15.17], [-5.979, -3.648, -14.678], [-5.95, -8.268, -14.621], [-1.968, -1.031, -14.378], [-10.002, -11.0, -14.413], [-4.043, -0.124, -12.953], [-3.951, -11.942, -12.945], [-7.653, -8.113, -12.83], [-7.578, -3.908, -12.792], [-4.308, -4.041, -12.763], [-4.191, -8.03, -12.772], [-7.927, -6.014, -11.496], [-7.916, -1.904, -11.406], [-7.939, -10.126, -11.43], [-4.113, -6.033, -11.378], [-4.065, -10.035, -11.358], [-4.08, -2.02, -11.367], [-10.012, -6.005, -10.095], [-1.98, -1.991, -10.047], [-10.004, -10.028, -10.03], [-6.048, -6.026, -9.894], [-6.01, -1.933, -9.867], [-6.02, -10.086, -9.892], [-1.986, -4.01, -8.612], [-10.011, -8.004, -8.608], [-6.032, -3.99, -8.508], [-6.034, -8.049, -8.502], [-1.997, -0.05, -8.508], [-10.016, -11.967, -8.493], [-3.988, -4.014, -7.137], [-3.987, -8.017, -7.135], [-8.046, -8.022, -7.106], [-8.045, -4.008, -7.111], [-4.005, -12.03, -7.087], [-3.999, -0.0, -7.081], [-8.032, -6.015, -5.683], [-8.026, -2.005, -5.678], [-4.006, -6.015, -5.696], [-4.012, -2.019, -5.682], [-8.026, -10.026, -5.675], [-4.012, -10.015, -5.684], [-6.02, -10.033, -4.257], [-6.02, -6.02, -4.257], [-10.033, -10.033, -4.257], [-2.007, -6.02, -4.257], [-2.007, -2.007, -4.257], [-6.02, -2.007, -4.257], [-6.02, -8.027, -2.838], [-6.02, -4.013, -2.838], [-10.033, -8.027, -2.838], [-2.007, -4.013, -2.838], [-2.007, 0.0, -2.838], [-6.02, 0.0, -2.838], [-4.013, -12.04, -1.419], [-4.013, -8.027, -1.419], [-8.027, -12.04, -1.419], [-8.027, -8.027, -1.419], [-8.027, -4.013, -1.419], [-4.013, -4.013, -1.419], [-4.013, -10.033, 0.0], [-4.013, -6.02, 0.0], [-8.027, -10.033, 0.0], [-8.027, -6.02, 0.0], [-8.027, -2.007, 0.0], [-4.013, -2.007, 0.0], [-6.02, -2.007, 1.419], [-10.033, -10.033, 1.419], [-2.007, -2.007, 1.419], [-6.02, -10.033, 1.419], [-6.02, -6.02, 1.419], [-2.007, -6.02, 1.419], [-6.02, 0.0, 2.838], [-10.033, -8.027, 2.838], [-2.007, 0.0, 2.838], [-6.02, -8.027, 2.838], [-6.02, -4.013, 2.838], [-2.007, -4.013, 2.838], [-4.013, -4.013, 4.257], [-8.027, -12.04, 4.257], [-8.027, -4.013, 4.257], [-4.013, -12.04, 4.257], [-4.013, -8.027, 4.257], [-8.027, -8.027, 4.257], [-3.92, -2.018, 5.667], [-8.108, -10.026, 5.706], [-7.984, -2.005, 5.682], [-4.032, -10.024, 5.712], [-4.071, -6.024, 5.671], [-8.077, -6.028, 5.687], [-6.07, -5.99, 7.107], [-10.113, -6.154, 7.108], [-6.083, -9.914, 7.095], [-5.938, -2.062, 7.029], [-10.092, -10.122, 7.227], [-1.942, -2.016, 7.154], [-1.818, -4.151, 8.503], [-6.089, -7.93, 8.6], [-5.922, -3.985, 8.565], [-6.005, -11.914, 8.504], [-5.944, -0.216, 8.606], [-10.116, -8.103, 8.678], [-2.453, -2.215, 9.96], [-7.228, -2.086, 9.974], [-3.971, -4.18, 10.018], [-7.926, -4.607, 9.998], [-4.119, -7.8, 10.106], [-8.091, -7.729, 10.087], [-4.06, -11.8, 9.959], [-7.977, -11.965, 10.016], [-3.627, -5.94, 11.713], [-0.921, -1.123, 12.1], [-8.959, -5.976, 11.916], [-8.938, -10.715, 11.955], [-7.613, -3.554, 12.326], [-3.612, -1.146, 12.197], [-7.588, -8.389, 12.371], [-11.592, -10.685, 12.02], [-6.247, -1.105, 12.254], [-4.907, -8.348, 12.4], [-2.251, -3.538, 12.349], [-4.93, -3.565, 12.387], [-10.26, -8.343, 12.422], [-6.263, -5.961, 12.105], [-6.246, -10.724, 12.189], [-4.894, -5.896, 14.337], [-7.568, -1.073, 14.575], [-2.214, -5.897, 14.479], [-7.555, -5.887, 14.38], [-7.562, -10.67, 14.44], [-2.221, -1.078, 14.633], [-3.538, -8.271, 14.833], [-8.927, -3.494, 14.782], [-10.248, -10.714, 14.546], [-4.906, -1.063, 14.655], [-8.922, -8.284, 14.827], [-3.543, -3.501, 14.797], [-4.91, -10.665, 14.465], [-6.242, -3.478, 14.76], [-6.236, -8.274, 14.799], [-10.247, -8.299, 17.206], [-6.235, -10.72, 16.971], [-6.237, -1.081, 17.093], [-2.224, -3.502, 17.177], [-6.241, -5.896, 16.948], [-11.565, -10.699, 16.909], [-3.542, -1.082, 17.098], [-7.561, -3.505, 17.231], [-3.547, -5.903, 16.843], [-7.559, -8.298, 17.274], [-8.926, -10.7, 16.927], [-0.9, -1.08, 17.072], [-4.923, -3.509, 17.235], [-8.928, -5.906, 16.877], [-4.917, -8.298, 17.272], [-10.241, -10.718, 19.424], [-2.225, -1.099, 19.524], [-6.242, -3.503, 19.616], [-2.224, -5.914, 19.424], [-6.234, -8.307, 19.631], [-8.912, -8.31, 19.749], [-4.896, -10.708, 19.365], [-4.902, -1.088, 19.592], [-8.914, -3.504, 19.703], [-4.908, -5.916, 19.311], [-3.529, -8.307, 19.693], [-7.551, -10.711, 19.375], [-7.55, -1.087, 19.529], [-3.54, -3.518, 19.655], [-7.554, -5.908, 19.362]]}, "structure_relaxed_in_r2scan": {"lattice_angstrom": [[-8.027, 0.0, 0.0], [-4.013, -12.04, 0.0], [-2.92, -4.802, 39.47]], "species": ["Ta", "Ta", "Ta", "Pt", "Pt", "Ta", "Ta", "Pt", "Pt", "Pt", "Pt", "Pt", "Pt", "Pt", "Pt", "Pt", "Pt", "Pt", "Ta", "Ta", "Ta", "Ta", "Ta", "Pt", "Pt", "Ge", "Pt", "Pt", "Pt", "Pt", "Ge", "Ge", "Ge", "Ge", "Ge", "Ge", "Ge", "Ge", "Ge", "Ge", "Ge", "Ge", "Ge", "Ge", "Ge", "Ge", "Ge", "Ge", "Ge", "Ge", "Ge", "Ge", "Ge", "Ge", "Ge", "Ge", "Ge", "Ge", "Ge", "Ge", "Ge", "Ge", "Ge", "Ge", "Ge", "Ge", "Ge", "Ge", "Ge", "Ge", "Ge", "Ge", "Ge", "Ge", "Ge", "Ge", "Ge", "Ge", "Ge", "Ge", "Ge", "Ge", "Ge", "Ge", "Ge", "Ge", "Ge", "Ge", "Ge", "Ge", "Ge", "Ge", "Ge", "Ge", "Ge", "Ge", "Ge", "Ge", "Ge", "Ge", "Ge", "Ge", "Ge", "Ge", "Ge", "Ge", "Ge", "Ge", "Ge", "Ge", "Ge", "Ge", "Ge", "Ge", "Ge", "Ge", "Ge", "Ge", "Ge", "Ge", "Ge", "Ge", "Ge", "Ge", "Ge", "Ge", "Pt", "Pt", "Ge", "Ge", "Ge", "Ge", "Ge", "Ge", "Pt", "Pt", "Pt", "Pt", "Pt", "Pt", "Pt", "Pt", "Ta", "Pt", "Ta", "Pt", "Ta", "Ta", "Ta", "Pt", "Pt", "Ta", "Pt", "Pt", "Ta", "Pt", "Pt", "Ta", "Pt", "Pt", "Pt", "Pt", "Ta", "Ta", "Ta", "Ta", "Ta", "Ta", "Ta", "Pt", "Pt", "Pt", "Pt", "Pt", "Pt", "Pt", "Pt", "Pt", "Pt", "Ta", "Ta", "Ta", "Ta", "Ta", "Pt", "Pt", "Pt", "Pt", "Pt", "Pt", "Pt", "Pt", "Pt", "Pt"], "cartesian_positions_angstrom": [[-3.423, -6.001, -17.6], [-3.422, -1.179, -17.594], [-11.45, -10.816, -17.577], [-6.129, -10.828, -17.504], [-6.128, -1.164, -17.549], [-7.438, -8.415, -17.505], [-7.432, -3.594, -17.502], [-10.125, -8.42, -17.503], [-2.094, -3.593, -17.484], [-6.132, -5.996, -17.496], [-8.797, -6.012, -17.31], [-4.772, -3.597, -17.262], [-4.777, -8.392, -17.238], [-8.806, -10.798, -17.278], [-0.776, -1.202, -17.335], [-4.591, -10.821, -15.206], [-4.596, -1.216, -15.233], [-4.476, -6.011, -15.213], [-7.275, -6.017, -15.126], [-7.314, -10.758, -15.111], [-3.27, -8.592, -15.068], [-3.272, -3.448, -15.076], [-7.324, -1.281, -15.144], [-8.731, -8.439, -14.966], [-8.732, -3.624, -14.971], [-9.967, -6.027, -14.926], [-5.986, -3.679, -14.672], [-5.985, -8.345, -14.657], [-1.961, -1.04, -14.359], [-9.99, -11.022, -14.339], [-4.03, -0.104, -12.898], [-4.02, -11.943, -12.898], [-7.607, -8.162, -12.795], [-7.592, -3.88, -12.797], [-4.222, -4.035, -12.762], [-4.22, -8.0, -12.76], [-7.932, -6.02, -11.514], [-7.931, -1.907, -11.368], [-7.934, -10.138, -11.364], [-4.128, -6.017, -11.352], [-4.103, -10.019, -11.353], [-4.102, -2.021, -11.351], [-10.018, -6.02, -10.092], [-2.005, -1.997, -10.024], [-10.035, -10.046, -10.024], [-6.064, -6.022, -9.894], [-6.02, -1.959, -9.84], [-6.021, -10.079, -9.843], [-1.985, -4.026, -8.611], [-10.013, -8.016, -8.61], [-6.04, -4.008, -8.494], [-6.042, -8.034, -8.493], [-2.0, -0.054, -8.491], [-10.028, -11.984, -8.488], [-3.988, -4.024, -7.138], [-3.99, -8.014, -7.137], [-8.053, -8.031, -7.103], [-8.052, -4.011, -7.105], [-4.01, -12.036, -7.078], [-4.008, -0.008, -7.08], [-8.038, -6.02, -5.683], [-8.027, -2.01, -5.674], [-4.002, -6.018, -5.693], [-4.013, -2.026, -5.684], [-8.028, -10.034, -5.675], [-4.014, -10.015, -5.686], [-6.02, -10.033, -4.257], [-6.02, -6.02, -4.257], [-10.033, -10.033, -4.257], [-2.007, -6.02, -4.257], [-2.007, -2.007, -4.257], [-6.02, -2.007, -4.257], [-6.02, -8.027, -2.838], [-6.02, -4.013, -2.838], [-10.033, -8.027, -2.838], [-2.007, -4.013, -2.838], [-2.007, 0.0, -2.838], [-6.02, 0.0, -2.838], [-4.013, -12.04, -1.419], [-4.013, -8.027, -1.419], [-8.027, -12.04, -1.419], [-8.027, -8.027, -1.419], [-8.027, -4.013, -1.419], [-4.013, -4.013, -1.419], [-4.013, -10.033, 0.0], [-4.013, -6.02, 0.0], [-8.027, -10.033, 0.0], [-8.027, -6.02, 0.0], [-8.027, -2.007, 0.0], [-4.013, -2.007, 0.0], [-6.02, -2.007, 1.419], [-10.033, -10.033, 1.419], [-2.007, -2.007, 1.419], [-6.02, -10.033, 1.419], [-6.02, -6.02, 1.419], [-2.007, -6.02, 1.419], [-6.02, 0.0, 2.838], [-10.033, -8.027, 2.838], [-2.007, 0.0, 2.838], [-6.02, -8.027, 2.838], [-6.02, -4.013, 2.838], [-2.007, -4.013, 2.838], [-4.013, -4.013, 4.257], [-8.027, -12.04, 4.257], [-8.027, -4.013, 4.257], [-4.013, -12.04, 4.257], [-4.013, -8.027, 4.257], [-8.027, -8.027, 4.257], [-3.934, -2.023, 5.683], [-8.099, -10.037, 5.702], [-8.0, -1.992, 5.689], [-4.02, -10.032, 5.705], [-4.051, -6.018, 5.631], [-8.065, -6.021, 5.669], [-6.034, -6.001, 7.032], [-10.112, -6.14, 7.064], [-6.069, -9.956, 7.064], [-5.963, -2.023, 7.053], [-10.082, -10.071, 7.226], [-1.953, -2.025, 7.182], [-1.824, -4.172, 8.508], [-6.011, -7.946, 8.498], [-5.975, -4.023, 8.505], [-6.073, -11.901, 8.553], [-5.953, -0.138, 8.618], [-10.031, -8.038, 8.671], [-2.423, -2.238, 9.974], [-7.216, -1.934, 9.97], [-4.006, -4.164, 9.937], [-7.916, -4.798, 9.93], [-4.087, -7.779, 10.022], [-7.956, -7.52, 9.978], [-4.168, -11.75, 10.068], [-8.022, -11.85, 10.085], [-3.801, -5.925, 11.638], [-1.002, -1.159, 12.262], [-9.152, -5.972, 12.295], [-9.015, -10.736, 12.164], [-7.727, -3.592, 12.092], [-3.696, -1.17, 12.158], [-7.692, -8.364, 12.242], [-11.688, -10.719, 12.198], [-6.324, -1.135, 12.294], [-5.004, -8.35, 12.269], [-2.36, -3.568, 12.297], [-5.05, -3.543, 12.311], [-10.363, -8.378, 12.359], [-6.393, -5.961, 12.259], [-6.336, -10.718, 12.307], [-4.958, -5.884, 14.45], [-7.613, -1.077, 14.652], [-2.285, -5.91, 14.647], [-7.614, -5.902, 14.682], [-7.618, -10.716, 14.601], [-2.293, -1.089, 14.668], [-3.611, -8.26, 14.683], [-8.99, -3.455, 14.652], [-10.319, -10.735, 14.665], [-4.962, -1.077, 14.697], [-8.995, -8.351, 14.713], [-3.608, -3.501, 14.688], [-4.976, -10.68, 14.646], [-6.31, -3.487, 14.682], [-6.312, -8.313, 14.722], [-10.326, -8.372, 17.141], [-6.314, -10.793, 17.09], [-6.309, -1.151, 17.132], [-2.302, -3.562, 17.092], [-6.308, -5.964, 17.069], [-11.651, -10.777, 17.062], [-3.63, -1.161, 17.192], [-7.645, -3.572, 17.063], [-3.646, -5.973, 17.017], [-7.645, -8.382, 17.157], [-9.002, -10.798, 17.09], [-0.979, -1.15, 17.083], [-5.001, -3.565, 17.155], [-9.022, -5.978, 17.084], [-4.994, -8.377, 17.149], [-10.305, -10.79, 19.513], [-2.292, -1.163, 19.543], [-6.316, -3.565, 19.542], [-2.307, -5.975, 19.513], [-6.309, -8.392, 19.554], [-8.971, -8.365, 19.662], [-4.95, -10.797, 19.56], [-4.959, -1.17, 19.688], [-8.977, -3.547, 19.542], [-4.962, -6.002, 19.511], [-3.598, -8.389, 19.589], [-7.623, -10.791, 19.54], [-7.612, -1.159, 19.546], [-3.612, -3.574, 19.577], [-7.619, -5.962, 19.507]]}}, {"contact_face": "(010)", "contact_strains_percent": [6.4, -5.9], "area_angstrom2": 80.5, "formula": "Ge85Pt49Ta23", "electron_barrier_eV": 0.58, "hole_barrier_eV": 0.07, "interface_energy_J_per_m2": 0.98, "k_mesh": [4, 4, 1], "largest_force_eV_per_angstrom": 0.11, "relaxation_settled": true, "thickest_mixed_layer_angstrom": 1.9, "contact_atoms": 72, "contact_atoms_over_3.6_angstrom_from_the_semiconductors": 40, "structure_from_the_learned_potential": {"lattice_angstrom": [[4.013, 8.027, 0.0], [-8.027, 4.013, 0.0], [3.517, 0.051, 38.52]], "species": ["Pt", "Pt", "Ta", "Pt", "Ta", "Pt", "Pt", "Ta", "Ta", "Pt", "Pt", "Pt", "Pt", "Ta", "Pt", "Pt", "Pt", "Ta", "Pt", "Ta", "Ge", "Pt", "Ta", "Pt", "Ge", "Ge", "Pt", "Pt", "Ge", "Ge", "Ge", "Ge", "Ge", "Ge", "Ge", "Ge", "Ge", "Ge", "Ge", "Ge", "Ge", "Ge", "Ge", "Ge", "Ge", "Ge", "Ge", "Ge", "Ge", "Ge", "Ge", "Ge", "Ge", "Ge", "Ge", "Ge", "Ge", "Ge", "Ge", "Ge", "Ge", "Ge", "Ge", "Ge", "Ge", "Ge", "Ge", "Ge", "Ge", "Ge", "Ge", "Ge", "Ge", "Ge", "Ge", "Ge", "Ge", "Ge", "Ge", "Ge", "Ge", "Ge", "Ge", "Ge", "Ge", "Ge", "Ge", "Ge", "Ge", "Ge", "Ge", "Ge", "Ge", "Ge", "Ge", "Ge", "Ge", "Ge", "Ge", "Ge", "Ge", "Ge", "Ge", "Ge", "Ge", "Ge", "Ge", "Ge", "Ge", "Ta", "Pt", "Pt", "Pt", "Pt", "Ta", "Pt", "Ta", "Pt", "Pt", "Pt", "Ge", "Pt", "Pt", "Pt", "Ta", "Pt", "Ta", "Pt", "Ta", "Ta", "Pt", "Pt", "Pt", "Pt", "Pt", "Pt", "Pt", "Ta", "Ta", "Ta", "Ta", "Pt", "Pt", "Pt", "Pt", "Pt", "Pt", "Pt", "Pt", "Ta", "Ta", "Ta", "Ta", "Pt", "Pt", "Pt", "Pt"], "cartesian_positions_angstrom": [[-6.393, 6.507, -16.142], [-5.129, 9.038, -16.19], [-7.683, 3.997, -16.115], [-2.345, 4.536, -16.09], [-3.647, 1.877, -16.012], [-1.057, 7.131, -16.066], [-2.32, 9.675, -15.798], [-3.694, 6.842, -15.787], [0.292, 4.869, -15.732], [1.699, 7.652, -15.658], [-5.056, 4.123, -15.574], [-1.025, 2.195, -15.397], [-4.391, 10.55, -14.034], [-5.686, 7.721, -13.711], [-6.905, 5.178, -13.674], [-0.205, 8.502, -13.613], [-3.054, 3.199, -13.604], [-1.693, 5.917, -13.541], [-2.952, 8.211, -13.496], [-1.777, 10.672, -13.376], [-4.382, 5.287, -13.34], [1.054, 6.067, -13.291], [-1.595, 0.793, -13.24], [-0.279, 3.554, -13.001], [-4.781, 9.258, -11.647], [0.209, 9.927, -11.558], [-3.576, 11.374, -11.597], [-4.081, 6.822, -11.476], [-0.157, 5.386, -11.269], [0.199, 1.866, -11.237], [-1.943, 10.229, -10.156], [-2.26, 6.01, -10.12], [-1.92, 1.883, -9.961], [-5.791, 6.139, -9.89], [1.778, 5.874, -9.785], [-2.006, 8.088, -8.735], [-2.055, 4.005, -8.605], [-5.89, 4.07, -8.557], [1.972, 7.964, -8.498], [1.978, 3.967, -8.335], [-7.972, 3.995, -7.171], [-0.066, 8.047, -7.141], [-3.94, 8.062, -7.129], [-3.976, 4.01, -7.069], [-0.083, 3.998, -7.075], [0.001, 10.027, -5.672], [-3.986, 6.046, -5.688], [-3.992, 10.049, -5.688], [-0.018, 1.974, -5.689], [-0.026, 6.036, -5.692], [2.007, 6.02, -4.257], [-2.007, 2.007, -4.257], [-2.007, 6.02, -4.257], [-2.007, 10.033, -4.257], [-6.02, 6.02, -4.257], [2.007, 8.027, -2.838], [-2.007, 4.013, -2.838], [-2.007, 8.027, -2.838], [-6.02, 4.013, -2.838], [-6.02, 8.027, -2.838], [-4.013, 8.027, -1.419], [0.0, 0.0, -1.419], [0.0, 4.013, -1.419], [0.0, 8.027, -1.419], [-4.013, 4.013, -1.419], [-4.013, 10.033, 0.0], [0.0, 2.007, 0.0], [0.0, 6.02, 0.0], [0.0, 10.033, 0.0], [-4.013, 6.02, 0.0], [-2.007, 6.02, 1.419], [-2.007, 10.033, 1.419], [-6.02, 6.02, 1.419], [2.007, 6.02, 1.419], [-2.007, 2.007, 1.419], [-2.007, 8.027, 2.838], [-6.02, 4.013, 2.838], [-6.02, 8.027, 2.838], [2.007, 8.027, 2.838], [-2.007, 4.013, 2.838], [0.0, 4.013, 4.257], [0.0, 8.027, 4.257], [-4.013, 4.013, 4.257], [-4.013, 8.027, 4.257], [0.0, 0.0, 4.257], [0.001, 6.019, 5.682], [-0.003, 10.047, 5.7], [-4.014, 6.007, 5.678], [-4.019, 10.028, 5.677], [-0.011, 2.013, 5.685], [-2.009, 5.956, 7.104], [-6.023, 6.037, 7.098], [-2.029, 10.099, 7.114], [2.009, 5.988, 7.111], [-2.005, 2.017, 7.14], [-2.045, 8.018, 8.408], [2.132, 8.0, 8.511], [1.888, 3.989, 8.568], [-6.09, 4.093, 8.587], [-1.941, 3.994, 8.658], [0.018, 7.869, 9.68], [-4.058, 8.088, 9.838], [-4.043, 4.046, 9.951], [-0.005, 0.301, 10.169], [0.032, 3.625, 10.226], [-0.039, 9.83, 11.067], [-0.349, 5.981, 11.225], [-3.666, 10.128, 11.224], [-3.971, 6.166, 11.342], [-0.165, 1.944, 12.428], [1.075, 4.487, 12.562], [2.404, 6.914, 12.767], [-1.727, 9.383, 12.823], [-2.131, 6.606, 12.893], [-4.31, 3.823, 12.878], [-2.678, 1.566, 13.071], [-4.325, 8.495, 13.186], [-5.634, 6.172, 13.159], [-1.665, 4.019, 13.211], [-6.977, 3.752, 13.267], [0.081, 7.512, 13.463], [0.478, 3.167, 14.986], [-3.608, 5.201, 15.058], [-0.887, 0.63, 15.058], [1.769, 5.867, 15.174], [-4.817, 2.609, 15.208], [-2.168, 7.95, 15.308], [-3.61, 10.164, 15.603], [-2.161, 2.941, 15.535], [-6.256, 4.89, 15.547], [-0.873, 5.552, 15.608], [-4.873, 7.591, 15.665], [0.472, 8.215, 15.807], [2.434, 7.149, 17.528], [-1.563, 9.154, 17.644], [1.154, 4.559, 17.487], [-2.868, 6.605, 17.516], [-0.2, 1.875, 17.634], [-4.22, 3.88, 17.665], [-4.232, 8.906, 17.931], [-0.224, 6.802, 17.96], [-6.872, 3.6, 18.043], [-2.816, 1.642, 18.082], [-5.578, 6.168, 18.076], [-1.548, 4.201, 18.027], [0.463, 3.152, 19.963], [-3.567, 5.208, 19.937], [-0.854, 0.593, 19.967], [-4.813, 2.639, 20.004], [1.826, 5.886, 20.098], [-2.25, 7.84, 20.062], [-6.249, 4.858, 20.345], [-2.164, 2.924, 20.319], [-4.876, 7.598, 20.548], [-0.844, 5.561, 20.484], [-3.563, 10.176, 20.481], [0.41, 8.124, 20.42]]}, "structure_relaxed_in_r2scan": {"lattice_angstrom": [[4.013, 8.027, 0.0], [-8.027, 4.013, 0.0], [3.582, 0.038, 38.467]], "species": ["Pt", "Pt", "Ta", "Pt", "Ta", "Pt", "Pt", "Ta", "Ta", "Pt", "Pt", "Pt", "Pt", "Ta", "Pt", "Pt", "Pt", "Ta", "Pt", "Ta", "Ge", "Pt", "Ta", "Pt", "Ge", "Ge", "Pt", "Pt", "Ge", "Ge", "Ge", "Ge", "Ge", "Ge", "Ge", "Ge", "Ge", "Ge", "Ge", "Ge", "Ge", "Ge", "Ge", "Ge", "Ge", "Ge", "Ge", "Ge", "Ge", "Ge", "Ge", "Ge", "Ge", "Ge", "Ge", "Ge", "Ge", "Ge", "Ge", "Ge", "Ge", "Ge", "Ge", "Ge", "Ge", "Ge", "Ge", "Ge", "Ge", "Ge", "Ge", "Ge", "Ge", "Ge", "Ge", "Ge", "Ge", "Ge", "Ge", "Ge", "Ge", "Ge", "Ge", "Ge", "Ge", "Ge", "Ge", "Ge", "Ge", "Ge", "Ge", "Ge", "Ge", "Ge", "Ge", "Ge", "Ge", "Ge", "Ge", "Ge", "Ge", "Ge", "Ge", "Ge", "Ge", "Ge", "Ge", "Ge", "Ge", "Ta", "Pt", "Pt", "Pt", "Pt", "Ta", "Pt", "Ta", "Pt", "Pt", "Pt", "Ge", "Pt", "Pt", "Pt", "Ta", "Pt", "Ta", "Pt", "Ta", "Ta", "Pt", "Pt", "Pt", "Pt", "Pt", "Pt", "Pt", "Ta", "Ta", "Ta", "Ta", "Pt", "Pt", "Pt", "Pt", "Pt", "Pt", "Pt", "Pt", "Ta", "Ta", "Ta", "Ta", "Pt", "Pt", "Pt", "Pt"], "cartesian_positions_angstrom": [[-6.468, 6.521, -16.124], [-5.197, 9.058, -16.165], [-7.792, 3.952, -16.081], [-2.402, 4.56, -16.03], [-3.717, 1.845, -15.994], [-1.119, 7.146, -16.018], [-2.405, 9.66, -15.807], [-3.762, 6.858, -15.788], [0.23, 4.855, -15.663], [1.629, 7.636, -15.614], [-5.134, 4.101, -15.648], [-1.106, 2.17, -15.391], [-4.474, 10.483, -13.961], [-5.759, 7.727, -13.695], [-6.963, 5.135, -13.692], [-0.211, 8.545, -13.57], [-3.116, 3.232, -13.572], [-1.769, 5.86, -13.482], [-2.942, 8.176, -13.54], [-1.82, 10.668, -13.416], [-4.47, 5.324, -13.405], [0.946, 6.09, -13.287], [-1.608, 0.787, -13.195], [-0.31, 3.512, -12.977], [-4.735, 9.204, -11.633], [0.189, 9.959, -11.533], [-3.551, 11.334, -11.573], [-4.077, 6.813, -11.498], [-0.147, 5.345, -11.244], [0.212, 1.804, -11.193], [-1.943, 10.238, -10.081], [-2.255, 6.064, -10.105], [-1.94, 1.872, -9.941], [-5.775, 6.15, -9.878], [1.812, 5.873, -9.783], [-1.959, 8.1, -8.686], [-2.037, 4.037, -8.618], [-5.868, 4.09, -8.518], [1.973, 7.952, -8.482], [2.004, 3.973, -8.317], [-7.966, 3.995, -7.161], [-0.039, 8.042, -7.104], [-3.92, 8.06, -7.106], [-3.952, 4.011, -7.049], [-0.069, 3.997, -7.077], [0.007, 10.028, -5.66], [-3.977, 6.045, -5.677], [-3.99, 10.05, -5.683], [-0.02, 1.976, -5.69], [-0.026, 6.024, -5.682], [2.007, 6.02, -4.257], [-2.007, 2.007, -4.257], [-2.007, 6.02, -4.257], [-2.007, 10.033, -4.257], [-6.02, 6.02, -4.257], [2.007, 8.027, -2.838], [-2.007, 4.013, -2.838], [-2.007, 8.027, -2.838], [-6.02, 4.013, -2.838], [-6.02, 8.027, -2.838], [-4.013, 8.027, -1.419], [0.0, 0.0, -1.419], [0.0, 4.013, -1.419], [0.0, 8.027, -1.419], [-4.013, 4.013, -1.419], [-4.013, 10.033, 0.0], [0.0, 2.007, 0.0], [0.0, 6.02, 0.0], [0.0, 10.033, 0.0], [-4.013, 6.02, 0.0], [-2.007, 6.02, 1.419], [-2.007, 10.033, 1.419], [-6.02, 6.02, 1.419], [2.007, 6.02, 1.419], [-2.007, 2.007, 1.419], [-2.007, 8.027, 2.838], [-6.02, 4.013, 2.838], [-6.02, 8.027, 2.838], [2.007, 8.027, 2.838], [-2.007, 4.013, 2.838], [0.0, 4.013, 4.257], [0.0, 8.027, 4.257], [-4.013, 4.013, 4.257], [-4.013, 8.027, 4.257], [0.0, 0.0, 4.257], [0.006, 6.022, 5.678], [-0.003, 10.047, 5.696], [-4.018, 6.006, 5.675], [-4.025, 10.024, 5.673], [-0.006, 2.013, 5.677], [-2.005, 5.958, 7.09], [-6.025, 6.043, 7.09], [-2.033, 10.09, 7.104], [2.006, 5.995, 7.109], [-1.999, 2.011, 7.124], [-2.033, 8.013, 8.405], [2.142, 8.006, 8.505], [1.88, 3.998, 8.558], [-6.11, 4.083, 8.558], [-1.943, 3.994, 8.625], [0.028, 7.905, 9.696], [-4.053, 8.076, 9.819], [-4.047, 4.052, 9.898], [-0.003, 0.29, 10.158], [0.019, 3.673, 10.218], [-0.078, 9.884, 11.074], [-0.366, 5.99, 11.22], [-3.672, 10.112, 11.211], [-3.971, 6.133, 11.295], [-0.16, 1.939, 12.408], [1.092, 4.546, 12.62], [2.426, 6.934, 12.772], [-1.738, 9.403, 12.854], [-2.168, 6.588, 12.915], [-4.276, 3.852, 12.946], [-2.665, 1.574, 13.041], [-4.298, 8.5, 13.187], [-5.648, 6.18, 13.11], [-1.636, 4.016, 13.222], [-6.97, 3.765, 13.224], [0.06, 7.531, 13.429], [0.482, 3.161, 14.996], [-3.601, 5.186, 15.137], [-0.875, 0.616, 15.009], [1.755, 5.852, 15.148], [-4.834, 2.616, 15.217], [-2.164, 7.924, 15.3], [-3.601, 10.155, 15.57], [-2.142, 2.916, 15.541], [-6.298, 4.892, 15.546], [-0.854, 5.547, 15.614], [-4.892, 7.595, 15.625], [0.486, 8.246, 15.749], [2.447, 7.15, 17.51], [-1.574, 9.168, 17.64], [1.15, 4.578, 17.511], [-2.858, 6.62, 17.552], [-0.2, 1.87, 17.609], [-4.231, 3.89, 17.659], [-4.237, 8.906, 17.92], [-0.202, 6.847, 17.921], [-6.879, 3.588, 18.028], [-2.83, 1.63, 18.033], [-5.587, 6.178, 18.035], [-1.561, 4.181, 17.992], [0.462, 3.159, 19.984], [-3.586, 5.193, 19.954], [-0.854, 0.585, 19.972], [-4.838, 2.634, 19.991], [1.828, 5.884, 20.068], [-2.253, 7.853, 20.025], [-6.252, 4.873, 20.337], [-2.173, 2.909, 20.28], [-4.865, 7.624, 20.494], [-0.84, 5.59, 20.41], [-3.572, 10.204, 20.486], [0.414, 8.14, 20.36]]}}], "notes_on_the_results": {"notes": ["in 1 of its 3 cells the two crystals have mixed, so the interface isn't abrupt: the barrier there is that of the mixed layer found, and not of the contact's own crystal and face, and the interface energy includes the heat of that reaction, as far as this thin cell and short search let it go", "the search could add or remove atoms at the chemical potentials given, as if from a reservoir, and the interface energy includes what that gained; had the two crystals been their only source, with pure elements left over, the same cells would give 1.20 J/m², or less if those elements reacted in turn"]}, "run_times": ["structure search with the learned potential PET-MAD, 5 runs (152 to 194 atoms): 553 to 1,073 s each on 16 vCPUs (AMD EPYC, Intel Xeon).", "r²SCAN relaxation in our DFT code, 2 runs (187 to 194 atoms): 254 to 512 s each on 60 vCPUs (AMD EPYC).", "r²SCAN single point in our DFT code (187 atoms): 340 s on 60 vCPUs (Intel Xeon).", "r²SCAN single point in our DFT code, 2 runs (157 to 194 atoms): 143 to 177 s each on 60 vCPUs (AMD EPYC).", "r²SCAN relaxation in our DFT code (157 atoms): 272 s on 16 vCPUs (AMD EPYC)."]}